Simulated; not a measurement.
{"property": "adsorption energy", "adsorbate": "Ta(NtBu)(NEtMe)3", "adsorbate_name": "(tert-butylimido)tris(ethylmethylamido)tantalum", "adsorbate_formula": "C13H33N4Ta", "surface": "bare Cu(111)", "series": ["Adsorption of compounds of Ta on bare Cu(111), changing the ligands", "Adsorption of Ta(NtBu)(NEtMe)3 on the metals, nitrides and oxides that meet in selective deposition, changing the surface"], "definition": "The energy of the slab with one adsorbate, less those of the relaxed clean slab and the free adsorbate, so that a negative one means binding. It has no zero-point, thermal or spin–orbit term.", "method": "Plane-wave PAW DFT, with a dipole correction and Gaussian smearing of 0.2 eV, extrapolated to none. r²SCAN+rVV10 relaxed the slabs at a cutoff of 570 eV with a shifted 2×2 mesh, and their energies are single points with a shifted 3×3 mesh. rev-vdW-DF2 and vdW-DF2 each relaxed the lowest structure and its references again, with no search of its own (so a looser form may be lower in it) and with the slab scaled to its own lattice, at 510 eV (570 for vdW-DF2). The free adsorbate is in a box, at Γ with 0.01 eV of smearing, relaxed from a conformer that the learned potential OrbMol chose. The DFT code's cutoffs are the middle of a smooth edge, and its single points have its search for lower electronic states. The slab's runs have no spin.", "slab": "The slab was cut from the bulk crystal, with 4 atomic layers. The lowest 2 are held at the bulk's places. Its pattern was then repeated in a wider cell. Its cell has 108 Cu, and one adsorbate on one side, which is 0.67 per nm².", "search": "The learned potential PET-MAD with D3 and another learned potential proposed poses from 240 starts and 48 further moves. DFT took a few steps in 10 trials, and went on to relax 3. The search was for the whole molecule, and didn't look for its reactions, whose products may lie much lower. Starts were put in contact, so a barrier may lie between the gas and a structure here.", "known_errors": "Against 16 measured energies of NH₃ and small organic molecules on Cu, Ag, Au and Pt, r²SCAN+rVV10 failed our check. It missed them by 0.22 eV on average (31% of their mean), always binding too strongly, and changes between like cases by 0.22 eV (42%). The other methods' errors in the energies were 11% in rev-vdW-DF2, 34% in vdW-DF2 and 55% in RPBE (4 cases). None of those adsorbates had Ta. Against the RPA on its own structures, on Cu, Ru, Mo and TiN, r²SCAN+rVV10 bound molecules more strongly by 0.42 eV on average (44%, in 38 cases), and atoms and radicals by 0.45 eV (12%, in 17). rev-vdW-DF2 did so by 21% and 13%. In 70 random cases, two searches that were at least as thorough as this one differed by over 0.05 eV in five (by up to 1.2 eV, or about 50%), and in a sixth only one of them found a minimum with the molecule whole. So a lower structure is missed in a few per cent or more. In 25 cases, 1.3 to 2 times the area moved the energy by 0.02 eV on average (1%), and 0.19 at most. On ten metallic faces two more held layers moved CO's and O's energies by 0.06 eV on average (2%), and by 0.13 at most.", "adsorption_energy_eV": {"r²SCAN+rVV10": -2.05, "rev-vdW-DF2": -1.43, "vdW-DF2": -0.47}, "agreement": "The 3 functionals agree on the sign. They span 1.58 eV, or 77% of r²SCAN+rVV10's value.", "log10_of_the_desorption_rate_per_s": {"about": "Only an estimate, which takes the binding energy for the barrier. Its prefactor of 1e16 per second is assumed, and could be off by two or three powers of ten. Each 0.1 eV of error in the energy is about another, and r²SCAN+rVV10 mostly binds too strongly, so the true rate is probably higher, and may lie outside the range. A reaction may come first.", "150 °C": {"r²SCAN+rVV10": -8, "range_over_the_functionals": [-8, 10]}, "300 °C": {"r²SCAN+rVV10": -2, "range_over_the_functionals": [-2, 12]}}, "in_r²SCAN+rVV10": {"geometry": {"about": "A bond here is a distance within 0.4 Å of the sum of two covalent radii, or 0.3 Å with H.", "binding": "Its Ta is bonded to 2 Cu of the surface; 2 of its N are each bonded to 1 Cu of the surface.", "bonds_to_the_surface": {"adsorbate Ta (which had bonds to 4 N) to surface Cu": {"ang": [2.87, 3.02], "bond_index_ICOBI": [0.19, 0.16]}, "adsorbate N (which had bonds to 2 C and 1 Ta) to surface Cu": {"ang": [2.06, 2.06], "bond_index_ICOBI": [0.23, 0.23]}}, "height_of_its_lowest_N_over_the_outermost_Cu_ang": 2.29, "its_most_changed_bonds_free_and_adsorbed_ang": {"Ta–N": [[1.98, 2.22], [2.019, 2.216], [1.994, 1.978], [1.783, 1.77]], "C–N": [[1.454, 1.479], [1.457, 1.479], [1.434, 1.45], [1.454, 1.467]], "C–H": [[1.102, 1.092], [1.093, 1.1], [1.1, 1.107], [1.101, 1.107]]}, "largest_move_in_the_slab_but_for_H_ang": {"Cu": 0.25}, "shortest_distance_to_its_periodic_images_ang": 4.95}, "parts_of_the_energy_eV": {"straining_the_slab": 0.28, "straining_the_adsorbate": 2.19, "between_its_periodic_images_without_the_slab": -0.02, "joining_the_two_in_those_shapes": -4.5}, "rVV10's_term_within_the_whole_eV": -1.39, "bader_charges_e": {"net_on_the_adsorbate's_atoms": 0.03, "at_its_closest_bonds_before_and_after": {"adsorbate Ta (which had bonds to 4 N)": [2.5, 2.37], "adsorbate N (which had bonds to 2 C and 1 Ta)": [-1.24, -1.18], "surface Cu": [-0.03, -0.18]}}, "dipole_of_the_free_adsorbate_debye": 1.48, "work_function_clean_and_covered_eV": [4.94, 3.64], "d_band_centre_of_the_clean_site_from_the_fermi_level_eV": {"Cu": -2.6}, "other_relaxed_structures": [{"binding": "Its H is near enough to the surface's Cu for a long or partial bond.", "closest_bonds": ["adsorbate H (which had bonds to 1 C) to surface Cu, 2.09 Å"], "energy_from_the_same_zero_eV": -1.48}], "structure": {"about": "In Å, from the slab's nearest atom, with z along the outward normal.", "cell_ang": [[13.081, 0.0, 0.0], [-6.541, 11.329, 0.0], [0.0, 0.0, 30.0]], "adsorbate": ["Ta -0.90 -1.92 2.38", "C 2.94 -2.74 3.25", "C 1.64 -3.41 3.70", "C 1.67 -4.87 3.25", "C 1.55 -3.35 5.23", "N 0.49 -2.73 3.12", "H 3.00 -2.71 2.15", "H 3.80 -3.30 3.62", "H 3.01 -1.71 3.62", "H 2.58 -5.35 3.62", "H 1.67 -4.95 2.16", "H 0.82 -5.43 3.64", "H 0.63 -3.83 5.58", "H 2.40 -3.87 5.66", "H 1.57 -2.32 5.58", "C 1.49 0.46 4.05", "C 1.34 0.32 2.54", "N -0.04 0.09 2.05", "C -0.86 1.23 2.49", "H 1.05 -0.40 4.56", "H 1.03 1.37 4.42", "H 2.55 0.50 4.30", "H 1.96 -0.50 2.17", "H 1.73 1.25 2.07", "H -0.39 2.18 2.22", "H -1.01 1.22 3.58", "H -1.85 1.21 2.02", "C -1.81 -5.15 4.06", "C -1.77 -4.97 2.55", "N -2.24 -3.66 2.05", "C -3.63 -3.49 2.48", "H -1.34 -6.11 4.32", "H -2.83 -5.18 4.44", "H -1.27 -4.35 4.56", "H -0.76 -5.13 2.18", "H -2.40 -5.76 2.09", "H -4.24 -4.36 2.21", "H -3.70 -3.34 3.57", "H -4.09 -2.61 2.01", "C -2.73 -1.97 6.21", "C -1.66 -1.30 5.35", "N -1.96 -1.29 3.92", "C -3.18 -0.57 3.59", "H -2.41 -1.99 7.25", "H -3.68 -1.45 6.17", "H -2.89 -3.00 5.88", "H -0.71 -1.81 5.48", "H -1.53 -0.26 5.69", "H -3.17 0.45 4.00", "H -3.30 -0.47 2.50", "H -4.08 -1.08 3.95"], "nearest_atoms_of_the_slab": ["Cu 0.00 0.00 0.00", "Cu -2.13 -3.69 0.00", "Cu -4.37 -2.46 -0.29", "Cu -2.20 1.32 -0.28", "Cu 2.21 1.32 -0.27", "Cu -2.16 -6.27 -0.26", "Cu 0.03 2.58 -0.28", "Cu -4.35 -5.00 -0.28", "Cu 2.23 -1.24 -0.27", "Cu 0.05 -5.01 -0.28", "Cu 2.21 -3.74 -0.27", "Cu 4.40 -2.48 -0.25", "Cu 2.21 -6.26 -0.26", "Cu 0.05 -2.49 -0.28", "Cu -4.34 0.04 -0.25", "Cu -2.16 -1.20 -0.26", "Cu -6.53 -3.74 -0.26", "Cu -2.16 3.83 -0.26", "Cu 4.39 0.05 -0.26", "Cu 2.21 3.82 -0.25", "Cu 0.03 -7.52 -0.25", "Cu 4.39 -5.00 -0.25", "Cu -6.52 -1.21 -0.25", "Cu -4.35 2.57 -0.24", "Cu 4.39 2.56 -0.25", "Cu 0.02 5.08 -0.25"]}}, "as_the_other_functionals_relaxed_it": {"rev-vdW-DF2": {"lattice_longer_by_percent": 1.3, "bond_from_its_Ta_to_Cu_ang": 2.91}, "vdW-DF2": {"lattice_longer_by_percent": 5.4, "bond_from_its_Ta_to_Cu_ang": 3.12}}, "orbital_levels_from_the_vacuum_eV": {"about": "An empty level within 1.2 eV of the vacuum is left out.", "r²SCAN+rVV10": {"free_adsorbate": {"highest_filled": -4.79}}}, "runs_below": "They are those on the slab with its adsorbate, and any that ran out of memory. The references' had like inputs, and are left out with their warnings. The first steps were stopped after six on purpose, which the DFT code can call a failure.", "run_times": ["relaxations with a learned potential, and not DFT (159 atoms): 41 s on one shared H100.", "search for poses with the learned potential PET-MAD-S 1.6.0 and D3 (159 atoms): 2,964 s on 16 vCPUs (AMD EPYC).", "run in the DFT code that needed more memory, 8 runs: 185 to 498 s each on 8 vCPUs (AMD EPYC, Intel Xeon).", "r²SCAN+rVV10 first steps from several poses in the DFT code, 3 runs (159 atoms): 991 to 2,930 s each on 16 vCPUs (AMD EPYC, Intel Xeon).", "r²SCAN+rVV10 relaxation, 3 runs (159 atoms): 850 to 977 s each on 16 vCPUs (AMD EPYC, Intel Xeon).", "run in the DFT code that needed more memory: 1,099 s on 16 vCPUs (Intel Xeon).", "r²SCAN+rVV10 single point (159 atoms): 1,172 s on 32 vCPUs (AMD EPYC).", "r²SCAN+rVV10 single point (159 atoms): 951 s on 16 vCPUs (AMD EPYC).", "rev-vdW-DF2 relaxation (159 atoms): 358 s on 16 vCPUs (AMD EPYC).", "rev-vdW-DF2 single point (159 atoms): 104 s on 32 vCPUs (AMD EPYC).", "vdW-DF2 relaxation (159 atoms): 844 s on 16 vCPUs (AMD EPYC).", "vdW-DF2 single point (159 atoms): 145 s on 32 vCPUs (AMD EPYC)."]}